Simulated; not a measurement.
{"formula": "SrCrVO5", "space_group": "C2/c", "property": "relaxed structure and formation energy", "method": {"name": "r²SCAN+U (U = 1 eV on Cr and 1 eV on V)", "program": "dft", "known_error": "On oxides and halides with a U in our tests, it missed measured formation enthalpies by 0.03 eV per atom and volumes by 1% on average. Its competing phases and elements may have used any of our builds. Put on one zero, their energies agreed within 0.13 meV per atom in nine of ten, but about one magnetic run in fifty ended in another state."}, "notes": ["A learned potential took the relaxation's first steps, and DFT finished it. No distortion of lower symmetry was looked for, except any that an order of spins or orbitals brings, so the crystal may be unstable against one.", "The hull is built from a list of measured and predicted phases of these elements, in the same method. Most of those were relaxed by a learned potential and then loosely by DFT, which in a few left the potential's cell as it was.", "The energies of the metals with a U, and of O₂, F₂ and Cl₂, each have a shift that is fitted to measured formation enthalpies.", "A label such as O1 counts that element's sites, in the structure's order.", "The formation energy is relative to fcc Sr (ferromagnetic in r²SCAN, unlike the real metal; the moments lower that metal by about 8 meV per Sr atom), Cr's fitted energy, V's fitted energy and O₂'s fitted energy.", "Our list of phases has no other structure of this formula, so none was compared.", "In our tests on oxides, the gap in r²SCAN with a U missed measured ones by 0.5 eV on average, and was about as often too wide as too narrow.", "r²SCAN+U can choose the wrong magnetic order, or give one to a crystal that really has none."], "caution": "Some of these results are doubtful; see the notes after them.", "structure": {"cell": {"a": 6.864, "b": 9.081, "c": 7.202, "beta": 113.58}, "sites": [["Sr", "4e", 0, 0.3234, 0.25], ["Cr", "4a", 0, 0, 0], ["V", "4e", 0, 0.6861, 0.25], ["O", "4e", 0, 0.0634, 0.25], ["O", "8f", 0.0989, 0.2064, 0.61], ["O", "8f", 0.1901, 0.4283, 0.9108]], "relaxed_in": "r²SCAN+U (U = 1 eV on Cr and 1 eV on V)", "before_relaxation": {"source": "a calculated one from the Alexandria database", "space_group": "C2/c", "cell": {"a": 6.992, "b": 9.245, "c": 7.323, "beta": 113.67}, "sites": [["Sr", "4e", 0, 0.3228, 0.25], ["Cr", "4a", 0, 0, 0], ["V", "4e", 0, 0.6848, 0.25], ["O", "4e", 0, 0.0685, 0.25], ["O", "8f", 0.0989, 0.2072, 0.6105], ["O", "8f", 0.1897, 0.4303, 0.9105]]}}, "values": {"formation_energy_eV_per_atom": -2.687, "energy_above_hull_meV_per_atom": 76, "band_gap_eV": 0.92, "gap_is_direct": false, "least_direct_gap_eV": 1.14, "density_g_per_cm3": 4.37, "volume_Å3_per_atom": 12.86, "magnetic_order": "antiferromagnetic", "kind_of_order_is_decided_in_this_method": true, "net_moment_μB_per_formula_unit": 0.0, "dimensions_of_bonding": 3, "is_polar": false, "nearest_neighbours_Å": {"V–O": 1.71, "Cr–O": 1.89, "Sr–O": 2.36}, "neighbours": {"Sr": "9 O (7 at 2.36 to 2.63 and 2 at 3.34 Å) and 1 V at 3.29 Å [2 more O at 3.61 Å]", "Cr": "6 O (2 at 1.89, 2 at 2.04 and 2 at 2.07 Å) [CrO₆ octahedron]", "V": "4 O (2 at 1.71 and 2 at 1.73 Å) [VO₄ tetrahedron, angles 105 to 112°]", "O1": "2 Cr at 1.89 Å (145° apart) and 1 Sr at 2.36 Å", "O2": "1 V at 1.73 Å, 1 Cr at 2.04 Å (V–O–Cr 127°) and 2 Sr at 2.54 and 2.63 Å", "O3": "1 V at 1.71 Å, 1 Cr at 2.07 Å (V–O–Cr 145°) and 2 Sr at 2.63 and 3.34 Å"}, "shortest_distances_of_other_pairs_Å": {"Cr–V": 3.37, "Sr–Cr": 3.44, "Cr–Cr": 3.6}, "lowest_mixture_of_other_formulas": [{"formula": "Sr2V2O7", "space_group": "P-1", "share_of_atoms": 0.688, "formation_energy_eV_per_atom": -2.94, "structure_is_from": "the Materials Project"}, {"formula": "Cr2O3", "space_group": "R-3c", "share_of_atoms": 0.312, "formation_energy_eV_per_atom": -2.375, "structure_is_from": "the Materials Project"}], "energy_above_that_mixture_meV_per_atom": 76}, "notes_on_the_results": {"notes": ["In a separate calculation of its elastic constants at 0 K, a strain lowered the structure's energy, so it came out mechanically unstable. These values are for it undistorted.", "Through its 9 O, Sr shares edges with 4 Sr, 4 Cr and 3 V, and corners with 2 Cr and 2 V. Through its 6 O, Cr shares edges with 4 Sr, and corners with 2 Sr, 2 Cr (Cr–O–Cr 145°) and 4 V. Through its 4 O, V shares edges with 3 Sr, and corners with 2 Sr and 4 Cr.", "Occupations of the d shells' natural orbitals, out of 1 for each spin, with U = 1 eV on Cr and 1 eV on V: Cr, majority 0.97 × 2, 0.96, 0.33, 0.23 and minority 0.27, 0.18, 0.16, 0.13, 0.07; V, 0.37, 0.35, 0.34, 0.31, 0.27 in both spins.", "The band gap is indirect, from the zone-boundary point k = (0, 1, 0.5) to Γ. The least direct gap lies at a point near k = (0.18, 0.06, −0.36). Here k is in the reciprocal axes of the conventional cell."]}, "run_times": {"relaxation_and_ground_state": ["The learned potential PET-OMat, first guess at the structure, which DFT may not use (16 atoms): 7 s on 4 vCPUs (AMD EPYC).", "r²SCAN+U single point, 3 runs (16 atoms): from 12 s (144 k-points, light settings) to 17 s (45 k-points, spin-polarised) on 4 vCPUs (AMD EPYC), summing to 46 s.", "r²SCAN+U single point, 17 runs (spin-polarised): from 12 s (16 atoms, 144 k-points, light settings) to 59 s (32 atoms, 90 k-points, light settings) on 16 vCPUs (AMD EPYC), summing to 6.3 min.", "r²SCAN+U search for the lowest filling of the orbitals (16 atoms, 18 k-points, spin-polarised, light settings): 36 s on 4 vCPUs (AMD EPYC).", "r²SCAN+U relaxation, 2 runs (16 atoms, spin-polarised): 23 s (100 k-points, 5 steps) and 28 s (175 k-points, 6 steps) on 16 vCPUs (AMD EPYC).", "r²SCAN+U single point with band energies, 3 runs (16 atoms, 192 k-points, spin-polarised): from 20 s (bands at 15 k-points) to 49 s (bands at 298 k-points) on 16 vCPUs (AMD EPYC), summing to 96 s.", "Together these used 2.4 vCPU-hours."]}}